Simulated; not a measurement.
{"formula": "InAlP2", "space_group": "P-4m2", "property": "point defect", "of": {"defect": "interstitial H"}, "method": {"name": "HSE06 supercell at one k-point, with the atoms relaxed from where r²SCAN left them after a search in PBEsol, and corrected for its size, with r²SCAN's changes of energy in a larger supercell of 96 atoms", "program": "VASP 6.6.1, with our DFT code for the band gap and the permittivities, and pydefect 0.10.1 for the correction", "known_error": "Hydrogen's levels were 0.09 eV from measured ones on average in eight semiconductors; those tests had no larger supercell and no relaxation in the hybrid."}, "notes": ["Only its likeliest places were calculated, so a lower one may have been missed. Only the nearest neighbours are listed, so longer bonds may be left out.", "The remaining notes are on the crystal's structure and ground state.", "The gap in r²SCAN is typically 20 to 30% too narrow, by our tests."], "caution": "The crystal's structure or ground state is in some doubt; see the notes after the results.", "structure": {"cell": {"a": 4.017, "c": 5.693}, "sites": [["In", "1a", 0, 0, 0], ["Al", "1c", 0.5, 0.5, 0.5], ["P", "2g", 0, 0.5, 0.2725]], "relaxed_in": "r²SCAN", "starting_structure": "a calculated one, made by putting other elements into a structure from the Materials Project or the Crystallography Open Database and relaxing it with the learned potential PET-OMat"}, "values": {"host_band_gap_eV": 2.27, "stable_charges": [1, -1], "transition_levels": [{"charges": "+1/-1", "above_valence_band_eV": 1.31, "below_conduction_band_eV": 0.96}]}, "ground_state": {"method": "r²SCAN", "program": "our DFT code", "energy_above_hull_meV_per_atom": 14, "magnetic_order": "none"}, "notes_on_the_results": {"notes": ["Charges from +1 to −1 were calculated, in a supercell of 48 atoms whose images lie 10.6 Å apart. There, at one mean-value k-point, away from Γ, VASP relaxed 14 defect structures with PBEsol, and then, with r²SCAN, the best at each charge that the defect held. A relaxation stops, often at its first step in the second functional, once it is predicted to gain under 4 meV more in the first or 8 meV in the second, and that gain is counted. One that runs out of steps may have up to 50 meV left. The size correction (after Kumagai and Oba) uses a static permittivity of 10.9.", "VASP then relaxed the perfect cell and four of the defect's structures in HSE06, on the same lattice. The perfect cell's atoms hardly moved. The valence-band top is the perfect cell's highest level, moved by r²SCAN's step from its k-point to the true top, and the gap of 2.3 eV is HSE06's by our DFT code.", "With r²SCAN, VASP also relaxed the states that are stable or nearly so in a larger supercell, of 96 atoms whose images lie 13.9 Å apart, and corrected them likewise. That changed their energies by +0.01 eV at +1, −0.01 eV at 0 and +0.01 eV at −1. HSE06 wasn't run in that cell, and its energies at those charges are given the same changes.", "As the Fermi level rises through the gap, the defect's charge goes from +1 to −1. (+1/−1) lies 1.31 eV above the valence-band top and 0.96 eV below the conduction-band bottom. It takes more than one electron at once (negative U), and there the charge 0 lies 0.60 eV higher.", "Counting from the valence-band top, the study from r²SCAN's energies, in the same gap, has (+1/−1) at 1.26 eV.", "At a charge of +1, it has 1 P at 1.44 Å. At a charge of −1, it has 2 Al at 1.86 to 1.94 Å.", "The defect's own relaxation in HSE06 gained 0.01 eV at +1, 0.01 eV at 0 and 0.01 eV at −1.", "From H₂ gas at 1000 K and 1 bar, whatever else that would form, H⁺ costs 0.78 eV with the Fermi level at the valence-band top.", "The remaining notes are on the crystal's structure and ground state.", "Another structure of this formula, one from Alexandria in space group I-42d, lies 14 meV per atom below the crystal."]}, "run_times": {"this_property": ["Our DFT code, r²SCAN single point (4 atoms, 96 k-points): 8 s on 4 vCPUs (Intel Xeon Platinum 8259CL).", "Our DFT code, HSE06 single point with band energies (4 atoms, 108 k-points, bands at 2 k-points): 9 s on 16 vCPUs (AMD EPYC).", "Our DFT code, r²SCAN single point with band energies (4 atoms, 245 k-points, bands at 4 k-points): 7 s on 4 vCPUs (AMD EPYC 7R43).", "Our DFT code, r²SCAN DFPT Γ-point phonons, permittivity and Born charges with their ground state (4 atoms, 150 k-points, 700-point k-mesh for the density and further k-points of its own for the field's response): 51 s on 4 vCPUs (Intel Xeon).", "pydefect, finite-size charge corrections, 21 runs: 2 to 3 s each on 4 vCPUs (AMD EPYC), summing to 52 s.", "Its runs, timed or not, include those on the perfect crystal, and the semilocal search for the defect's structures."]}}